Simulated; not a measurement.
{"formula": "YFe6Ge6", "space_group": "Cmcm", "property": "magnetic moments under pressure", "method": {"name": "r²SCAN, from cells of slightly less and more volume with the shape and atoms relaxed, at 0 K", "program": "dft", "known_error": "In our tests of r²SCAN on three strongly magnetic metals, the net moment's fall with pressure was within 12% of the measured one in two of them, but three times too small in YFe₂, and in 29 crystals whose d ln m/d ln V was 1 or more, another meta-GGA found no magnetic order in half, and typically differed by a factor of two in the rest."}, "notes": ["The remaining notes are on the crystal's structure and ground state.", "r²SCAN puts the magnetic metals Cr, Fe and Co too low in energy beside many of their compounds, so one that has been made can seem unstable, most of all where that element is among its competing phases.", "r²SCAN can give a metal moments that are too large, or that the real one lacks, and can choose the wrong order."], "structure": {"cell": {"a": 8.175, "b": 17.699, "c": 5.128}, "sites": [["Y", "4c", 0, 0.1274, 0.25], ["Fe", "8d", 0.25, 0.25, 0], ["Fe", "8e", 0.2499, 0, 0], ["Fe", "8g", 0.2496, 0.3751, 0.25], ["Ge", "4c", 0, 0.2955, 0.25], ["Ge", "4c", 0, 0.46, 0.25], ["Ge", "4c", 0, 0.7895, 0.25], ["Ge", "4c", 0, 0.9579, 0.25], ["Ge", "8g", 0.1535, 0.6247, 0.25]], "relaxed_in": "r²SCAN", "starting_structure": "a calculated one from the Materials Project"}, "values": {"log_moment_slope_with_log_volume": 0.85, "hydrostatic_bulk_modulus_GPa": 127}, "ground_state": {"method": "r²SCAN", "program": "dft", "energy_above_hull_meV_per_atom": 2, "magnetic_order": "antiferromagnetic"}, "notes_on_the_results": {"notes": ["With 2% less and more volume (steps of 0.02 in ln V), and the shape and atoms relaxed, in the same magnetic order, the pressure changes by +2.67 and −2.42 GPa, which is a bulk modulus of 127 GPa. Each 1% of volume changes a by 0.26%, b by 0.37% and c by 0.37%.", "The integral of the spin density's size, which is 1.30 μB per atom, changes by −1.72% when squeezed and by +1.69% when stretched, so d ln m/d ln V is 0.85."]}, "run_times": {"this_property": ["r²SCAN relaxation in a fixed cell, 6 runs (52 atoms, 112 k-points, spin-polarised): from 2.6 min (1 step) to 4.8 min (3 steps) on 16 vCPUs (AMD EPYC), summing to 24 min."]}}